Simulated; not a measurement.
{"formula": "InAlS3", "space_group": "P6_1", "property": "electric field gradients and quadrupole couplings", "method": {"name": "r²SCAN", "program": "dft", "known_error": "In our tests on 74 crystals, 83 quadrupole couplings of various elements lay typically 10% from the measured ones, and within 25% four times in five, though small ones can be far off."}, "notes": ["The gradients are for atoms at rest. Vzz is the tensor's principal value of largest size. A coupling is the size of eQVzz/h, for the isotope's tabulated quadrupole moment Q (Stone, IAEA, INDC(NDS)-0833, 2021). A site's number counts its element's sites in the structure's order.", "Spin–orbit coupling is left out, which can move the gradients at and beside In. In our tests it moved some heavy elements' by next to nothing, and Bi's in Bi₂Se₃ by over half.", "The remaining notes are on the crystal's structure and ground state.", "The gap in r²SCAN is typically 20 to 30% too narrow, by our tests."], "caution": "Some of these results are doubtful; see the notes after them.", "values": {"sites": {"In": {"Vzz_1e21_V_per_m2": -4.21, "asymmetry": 0.39, "isotope": "115In", "quadrupole_coupling_size_MHz": 78.7, "highest_NQR_line_MHz": 13.0}, "Al": {"Vzz_1e21_V_per_m2": -1.06, "asymmetry": 0.72, "Vzz_axis": "at 34° to its shortest bond (to S)", "isotope": "27Al", "quadrupole_coupling_size_MHz": 3.74, "highest_NQR_line_MHz": 1.04}, "S1": {"Vzz_1e21_V_per_m2": -6.5, "asymmetry": 0.52, "isotope": "33S", "quadrupole_coupling_size_MHz": 10.9, "highest_NQR_line_MHz": 5.69}, "S2": {"Vzz_1e21_V_per_m2": -7.13, "asymmetry": 0.55, "isotope": "33S", "quadrupole_coupling_size_MHz": 12.0, "highest_NQR_line_MHz": 6.28}, "S3": {"Vzz_1e21_V_per_m2": 6.3, "asymmetry": 0.82, "isotope": "33S", "quadrupole_coupling_size_MHz": 10.6, "highest_NQR_line_MHz": 5.84}}}, "structure": {"cell": {"a": 6.777, "c": 17.971}, "sites": [["In", "6a", 0.0001, 0.3331, 0], ["Al", "6a", 0.018, 0.3337, 0.6381], ["S", "6a", 0.0053, 0.2942, 0.5115], ["S", "6a", 0.0306, 0.66, 0.3519], ["S", "6a", 0.0334, 0.3654, 0.1495]], "relaxed_in": "r²SCAN", "starting_structure": "a calculated one from the Materials Project"}, "ground_state": {"method": "r²SCAN", "program": "dft", "energy_above_hull_meV_per_atom": 0, "magnetic_order": "none"}, "notes_on_the_results": {"notes": ["By Löwdin's projections, Al's p orbital along the axis of Vzz holds 0.54 electrons, and the two across it 0.52 each on average. These counts move charge from anions to cations, so they compare only between sites with like neighbours, and to about 0.03 electron. In our tests an imbalance of under 0.2 electron followed the gradient poorly.", "Where the asymmetry is near 1, Vzz's sign and axis say little."]}, "run_times": {"this_property": ["r²SCAN single point with electric field gradients (30 atoms, 108 k-points): 15 s on 16 vCPUs (AMD EPYC).", "r²SCAN single point (30 atoms, 108 k-points): 25 s on 16 vCPUs (AMD EPYC).", "Together these used 11 vCPU-minutes."]}}